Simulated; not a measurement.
{"formula": "CoAsTe", "space_group": "Pmn2_1", "property": "relaxed structure and formation energy", "method": {"name": "r²SCAN", "program": "dft", "known_error": "On compounds other than oxides and halides in our tests, it missed measured formation enthalpies by 0.06 eV per atom and volumes by 1.6% on average. Its competing phases and elements may have used any of our builds. Put on one zero, their energies agreed within 0.13 meV per atom in nine of ten, but about one magnetic run in fifty ended in another state."}, "notes": ["A learned potential took the relaxation's first steps, and DFT finished it. No distortion of lower symmetry was looked for, except any that an order of spins or orbitals brings, so the crystal may be unstable against one.", "The values with spin–orbit coupling rest on a further run, with no atom moved. All the others leave it out.", "The hull is built from a list of measured and predicted phases of these elements, in the same method. Most of those were relaxed by a learned potential and then loosely by DFT, which in a few left the potential's cell as it was.", "In our tests the cohesive energies of 22 transition metals missed by 0.4 eV per atom on average, and a compound carries its elements' errors in proportion.", "The states at the Fermi level are averaged over about 0.1 eV."], "structure": {"cell": {"a": 3.726, "b": 4.959, "c": 5.983}, "sites": [["Co", "2a", 0, 0.232, 0], ["As", "2a", 0, 0.0276, 0.36], ["Te", "2a", 0, 0.4602, 0.6264]], "relaxed_in": "r²SCAN", "before_relaxation": {"source": "a calculated one from the Alexandria database", "space_group": "Pmn2_1", "cell": {"a": 3.734, "b": 5.003, "c": 6.014}, "sites": [["Co", "2a", 0, 0.2314, 0], ["As", "2a", 0, 0.0257, 0.3573], ["Te", "2a", 0, 0.4612, 0.6276]]}}, "values": {"formation_energy_eV_per_atom": -0.207, "energy_above_hull_meV_per_atom": 15, "cohesive_energy_eV_per_atom": 3.5, "band_gap_eV": 0.0, "states_at_fermi_level_per_eV_per_atom": 0.16, "unenhanced_sommerfeld_coefficient_mJ_per_K2_per_mol_of_atoms": 0.37, "density_g_per_cm3": 7.85, "volume_Å3_per_atom": 18.43, "magnetic_order": "none", "formation_energy_with_spin_orbit_eV_per_atom": -0.203, "band_gap_with_spin_orbit_eV": 0.0, "states_at_fermi_level_with_spin_orbit_per_eV_per_atom": 0.16, "dimensions_of_bonding": 3, "is_polar": true, "nearest_neighbours_Å": {"Co–As": 2.38, "Co–Te": 2.51}, "neighbours": {"Co": "3 As (1 at 2.38 and 2 at 2.41 Å) and 3 Te (1 at 2.51 and 2 at 2.52 Å) [CoAs₃Te₃ octahedron, angles 82 to 101°]", "As": "3 Co (1 at 2.38 and 2 at 2.41 Å) and 1 Te at 2.67 Å", "Te": "3 Co (1 at 2.51 and 2 at 2.52 Å) and 1 As at 2.67 Å"}, "shortest_distances_of_other_pairs_Å": {"Co–Co": 3.73}, "lowest_mixture_of_other_formulas": [{"formula": "CoAs2", "space_group": "P2_1/c", "share_of_atoms": 0.5, "formation_energy_eV_per_atom": -0.277, "structure_is_from": "the Materials Project"}, {"formula": "CoTe2", "space_group": "Pnnm", "share_of_atoms": 0.5, "formation_energy_eV_per_atom": -0.167, "structure_is_from": "the Materials Project"}], "energy_above_that_mixture_meV_per_atom": 15}, "notes_on_the_results": {"notes": ["Through its 3 As, Co shares corners with 6 Co (Co–As–Co 101 to 123°). That count leaves out Te.", "The formation energy is relative to ferromagnetic fcc Co (lower in r²SCAN than its usual form), black As (not its usual form) and trigonal Te.", "Another structure of this formula, one built by analogy with a form of CoAsSe, in space group Pbca, lies 15 meV per atom below the crystal. That structure has a formation energy of −0.223 eV per atom and 18.2 Å³ per atom, and is listed with 24 atoms in its primitive cell. On its own mesh of k-points, that structure's gap is 0.2 eV in r²SCAN (a full calculation, which looks between those k-points, may find it up to 1 eV narrower, or closed).", "The relaxed crystal is itself among the listed phases, one built by analogy.", "No lower state came from starting with parallel or opposed spins. The first, coarse run had moments, which died in the relaxation.", "It has no gap, as the valence and conduction bands overlap, by at least 0.59 eV.", "With spin–orbit coupling it has no gap, as the valence and conduction bands overlap by at least 0.63 eV. Without it there is none, as they overlap by at least 0.59 eV. The two overlaps come from different k-points, so a change in them needn't all be the coupling's."]}, "run_times": {"relaxation_and_ground_state": ["The learned potential PET-OMat, first guess at the structure, which DFT may not use (6 atoms): 9 s on 4 vCPUs (Intel Xeon).", "r²SCAN single point, 11 runs: from 14 s (6 atoms, 280 k-points, light settings) to 48 s (12 atoms, 120 k-points, spin-polarised, light settings) on 4 vCPUs (Intel Xeon), summing to 5.8 min.", "r²SCAN single point (12 atoms, 144 k-points, spin-polarised, light settings): 29 s on 16 vCPUs (Intel Xeon).", "r²SCAN relaxation (6 atoms, 320 k-points, spin-polarised, 5 steps): 22 s on 16 vCPUs (Intel Xeon).", "r²SCAN single point with band energies, 2 runs (6 atoms, 400 k-points): 16 s (bands at 338 k-points) and 32 s (bands at 1,071 k-points) on 16 vCPUs (Intel Xeon).", "r²SCAN single point with band energies (6 atoms, 400 k-points, bands at 21 k-points): 23 s on 4 vCPUs (Intel Xeon).", "r²SCAN single point with density of states (6 atoms, 192 k-points, 1,536-point k-mesh for the density of states): 33 s on 4 vCPUs (Intel Xeon).", "r²SCAN+SOC single point with density of states (6 atoms, 192 k-points, 1,536-point k-mesh for the density of states): 37 s on 16 vCPUs (Intel Xeon).", "r²SCAN+SOC single point with band energies (6 atoms, 192 k-points, bands at 15 k-points): 19 s on 16 vCPUs (Intel Xeon).", "Together these used 69 vCPU-minutes."]}}